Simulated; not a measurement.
{"formula": "BaPd3Ag2", "space_group": "P6/mmm", "property": "Bader charges", "method": {"name": "r²SCAN, with Bader's analysis of the density", "program": "our DFT code", "known_error": "In our tests on over 100 crystals, our DFT code's and VASP's mean charges of an element differed by 0.01 e in the median, and by about 0.3 e at most, in perchlorates, where our DFT code's match a calculation with all the electrons."}, "notes": ["A Bader charge is not an oxidation state: in a salt it's usually smaller, and in an alloy it also counts how the atoms share the space.", "Our own script averages the atoms' charges, and gives any maximum of the density on a bond between two like atoms of a non-metal or metalloid to those atoms.", "Electrons between the atoms, as in an electride, count as an atom's unless the density has a maximum there."], "values": {"mean_charges_e": {"Ba": 1.34, "Pd": -0.38, "Ag": -0.09}, "mean_basin_volumes_Å3": {"Ba": 24.8, "Pd": 20.5, "Ag": 18.2}}, "structure": {"cell": {"a": 5.662, "c": 4.419}, "sites": [["Ba", "1a", 0, 0, 0], ["Pd", "3g", 0.5, 0, 0.5], ["Ag", "2c", "1/3", "2/3", 0]], "relaxed_in": "r²SCAN", "starting_structure": "a calculated one from the Alexandria database"}, "ground_state": {"method": "r²SCAN", "program": "our DFT code", "energy_above_hull_meV_per_atom": 4, "magnetic_order": "none"}, "run_times": {"this_property": ["Our DFT code, r²SCAN single point with Bader charges (6 atoms, 891 k-points): 10 s on 4 vCPUs (AMD EPYC)."]}}